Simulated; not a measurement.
{"material": "amorphous Si₂₇Ge₁₈Te₅₀Se₅", "family": "infrared chalcogenide glasses", "design": {"base": "Te", "second": "Se", "second_percent": 5, "third": "Ge", "third_percent": 18, "fourth": "Si", "fourth_percent": 27}, "nominal_atomic_percent": {"Ge": 18.0, "Se": 5.0, "Si": 27.0, "Te": 50.0}, "method": "One cell of this glass, which learned potentials quenched from the melt and DFT then relaxed. One cell's values scatter about the glass's. The melts were cooled under a load, which was chosen to bring six trial glasses near their measured densities. So fast a quench leaves more disorder than a real glass has, and the composition may really crystallise or unmix. VASP then calculated the cells in r²SCAN+rVV10 at one k-point, without spin. A cell counts as relaxed if no force is over 0.15 eV/Å. A learned potential proposes how the ions follow a strain or a field, and directions in which it slides are pinned. That can leave one cell's modulus a fifth too high. The moduli are Voigt's averages, an upper bound. Neighbours are counted within 0.4 Å of the sum of their covalent radii but not across four-membered rings, and their means are over the atoms. The mean bond length averages each kind of bond's median. The formation energy is from the elements' crystals and molecules, whose runs had their own cutoff and k-meshes, with no correction. The electrons' responses are plain r²SCAN's. The spectrum is of independent electrons on a finer mesh, with the empty bands raised by HSE06's shift. Tauc's line is fitted where α is 100,000 to 400,000 per cm. The index is at 1550 nm, from that spectrum alone. The index leaves out the defects' absorption, below the Tauc gap or under 0.25 eV in r²SCAN. A nearly gapless cell's index can be a fifth from the others'.", "check_against_measurements": {"summary": "Against measurements on chalcogenide films and glasses, this method's mean error, and its root-mean-square error in a change, were: density 3% low and 4% (32 cases, and 1 with no value); Young's modulus 14% low and 20% (32 cases); index 7% high and 11% (18 cases); dielectric constant κ 4% high and 24% (8 cases, and 2 with no value); Tauc gap 22% low and 29% (27 cases). Over amorphous materials of all sorts, they were 1% high and 2% for 50 bond lengths, and 1% high and 13% for 53 coordination numbers. Between like materials the Tauc gap did no better than predicting no change. There were too few cases to judge dielectric constant κ. No formation energy or thermal conductivity was compared.", "properties": {"density": {"bar": "met", "least_change_taken_as_resolved": "10%"}, "Young's modulus": {"bar": "missed, with an error in a change of 20%, against a bar of 13% and 44% for predicting no change", "least_change_taken_as_resolved": "22%"}, "refractive index": {"bar": "missed, with an error in a change of 11%, against a bar of 3.5% and 22% for predicting no change", "least_change_taken_as_resolved": "13%"}, "mean bond length": {"bar": "missed, with an error in a change of 2.7% among films, against a bar of 2% and 22% for predicting no change", "least_change_taken_as_resolved": "4%"}, "mean coordination number": {"bar": "missed, with an error in a change of 13% (15% among films), against a bar of 10% and 69% for predicting no change", "least_change_taken_as_resolved": "17%"}}, "failed": {"Tauc gap, between like materials": "an error in a change of 29%, against a bar of 9% and 24% for predicting no change"}}, "atoms_in_the_cell": {"Ge": 18, "Se": 5, "Si": 27, "Te": 50}, "density_g_per_cm3": 4.586, "youngs_modulus_gpa": 26.152, "mean_coordination": 2.9, "mean_bond_length_angstrom": 2.534, "formation_energy_ev_per_atom": 0.018, "static_dielectric_constant": 13.05, "refractive_index": 3.381, "tauc_gap_ev": 0.885, "bulk_modulus_gpa": 18.077, "shear_modulus_gpa": 10.387, "electronic_dielectric_constant": 10.027, "hse06_gap_between_levels_at_gamma_ev": 1.038, "failures": [], "structure_from_the_learned_potential": {"cubic_cell_side_angstrom": 14.71, "positions_angstrom": {"Ge": [[11.494, 8.42, 9.837], [8.678, 8.203, 7.392], [0.673, 3.711, 2.351], [6.059, 7.208, 1.526], [14.393, 6.884, 6.529], [0.495, 7.591, 4.287], [14.622, 0.147, 7.733], [4.008, 8.607, 1.003], [7.931, 5.001, 4.863], [1.268, 11.448, 12.582], [1.741, 9.768, 7.54], [1.803, 1.98, 0.668], [5.478, 1.064, 13.326], [5.883, 8.285, 12.126], [3.747, 3.924, 9.731], [4.459, 0.302, 8.948], [4.104, 13.884, 0.985], [12.711, 8.394, 7.607]], "Se": [[2.791, 12.367, 2.416], [9.311, 10.075, 13.626], [3.578, 5.59, 3.825], [7.238, 9.878, 10.879], [9.609, 9.196, 2.672]], "Si": [[6.984, 7.089, 14.0], [9.201, 7.762, 13.68], [10.856, 1.095, 14.654], [8.819, 10.644, 1.101], [11.497, 5.973, 12.453], [0.722, 3.801, 6.54], [1.523, 5.901, 2.868], [5.581, 10.514, 9.43], [12.265, 0.594, 7.241], [0.504, 9.277, 1.176], [10.368, 14.04, 5.01], [8.208, 14.237, 2.097], [6.458, 13.32, 0.771], [4.908, 6.938, 10.361], [14.012, 11.315, 9.262], [9.921, 12.691, 1.561], [2.496, 10.12, 2.171], [0.43, 13.387, 9.576], [7.954, 7.644, 2.981], [5.212, 5.015, 2.313], [2.598, 12.096, 7.163], [10.987, 1.847, 8.78], [12.96, 2.05, 0.483], [2.812, 13.221, 9.203], [6.406, 11.735, 7.605], [11.909, 3.728, 11.982], [1.357, 2.052, 7.966]], "Te": [[6.28, 3.244, 3.866], [4.417, 8.564, 8.376], [2.996, 5.844, 11.48], [9.88, 2.158, 12.458], [7.871, 14.267, 4.602], [3.97, 9.618, 13.313], [3.1, 14.467, 13.406], [14.45, 13.642, 11.945], [4.199, 12.026, 10.928], [1.238, 2.413, 4.536], [14.496, 0.263, 1.293], [9.265, 6.599, 11.396], [13.415, 8.748, 2.845], [8.673, 2.3, 7.878], [9.007, 1.849, 1.475], [6.337, 5.382, 9.128], [0.959, 9.707, 10.248], [8.424, 10.776, 6.48], [1.944, 5.853, 7.372], [11.8, 1.426, 4.911], [6.888, 7.421, 5.338], [3.61, 1.136, 2.549], [6.886, 14.005, 8.592], [5.494, 1.935, 10.759], [13.762, 10.664, 6.792], [0.941, 13.454, 5.763], [13.373, 7.147, 11.286], [13.121, 4.663, 6.046], [11.45, 12.31, 3.516], [12.19, 3.969, 9.489], [9.57, 4.732, 6.869], [11.184, 6.721, 0.128], [4.458, 4.146, 0.079], [4.694, 11.928, 5.751], [10.651, 0.156, 10.645], [2.51, 9.237, 4.579], [3.691, 1.743, 6.916], [10.823, 13.198, 7.362], [6.417, 10.979, 1.756], [11.178, 13.366, 14.18], [10.897, 7.861, 5.809], [7.13, 13.583, 13.108], [13.952, 10.366, 14.071], [13.995, 2.837, 13.009], [1.459, 2.4, 10.382], [9.325, 5.552, 2.75], [6.88, 4.648, 13.415], [11.831, 11.024, 10.471], [12.795, 3.988, 2.09], [1.762, 7.03, 0.561]]}}, "structure_relaxed_by_dft": {"cubic_cell_side_angstrom": 14.737, "positions_angstrom": {"Ge": [[11.505, 8.438, 9.81], [8.706, 8.307, 7.419], [0.697, 3.72, 2.332], [6.065, 7.219, 1.514], [14.416, 6.972, 6.558], [0.488, 7.621, 4.302], [14.701, 0.184, 7.758], [3.996, 8.601, 0.938], [7.934, 5.05, 4.935], [1.266, 11.467, 12.597], [1.653, 9.8, 7.432], [1.809, 1.995, 0.645], [5.513, 0.985, 13.569], [6.032, 8.254, 12.092], [3.883, 3.809, 10.526], [4.393, 0.278, 8.964], [4.103, 13.868, 1.053], [12.76, 8.497, 7.616]], "Se": [[2.813, 12.373, 2.501], [9.353, 10.081, 13.612], [3.542, 5.576, 3.847], [7.305, 9.925, 10.857], [9.655, 9.19, 2.604]], "Si": [[7.015, 7.068, 14.033], [9.207, 7.772, 13.711], [10.855, 1.088, 14.651], [8.833, 10.64, 1.048], [11.53, 5.971, 12.471], [0.662, 3.874, 6.526], [1.486, 5.915, 2.877], [5.608, 10.543, 9.452], [12.355, 0.625, 7.235], [0.484, 9.34, 1.159], [10.396, 14.09, 4.993], [8.2, 14.215, 2.088], [6.45, 13.278, 0.801], [4.915, 6.953, 10.348], [14.051, 11.364, 9.276], [9.92, 12.691, 1.529], [2.505, 10.148, 2.125], [0.448, 13.416, 9.594], [8.0, 7.652, 2.94], [5.209, 5.055, 2.354], [2.599, 12.095, 7.114], [11.047, 1.863, 8.753], [12.976, 2.047, 0.424], [2.801, 13.163, 9.191], [6.402, 11.77, 7.627], [11.915, 3.728, 11.994], [1.383, 2.124, 7.894]], "Te": [[6.282, 3.291, 3.94], [4.484, 8.545, 8.418], [3.086, 5.974, 11.777], [9.892, 2.128, 12.418], [7.887, 14.272, 4.587], [3.97, 9.467, 13.194], [3.136, 14.395, 13.468], [14.53, 13.695, 11.987], [4.223, 12.038, 10.952], [1.165, 2.432, 4.556], [14.51, 0.279, 1.286], [9.265, 6.552, 11.448], [13.46, 8.84, 2.862], [8.699, 2.279, 7.875], [9.022, 1.794, 1.484], [5.555, 4.969, 8.898], [0.98, 9.73, 10.203], [8.488, 10.882, 6.562], [1.891, 5.897, 7.415], [11.853, 1.434, 4.896], [6.922, 7.522, 5.285], [3.632, 1.16, 2.55], [6.854, 14.063, 8.596], [5.586, 1.766, 10.974], [13.848, 10.775, 6.777], [1.02, 13.59, 5.74], [13.4, 7.151, 11.293], [13.094, 4.768, 6.04], [11.471, 12.365, 3.474], [12.191, 4.013, 9.501], [9.401, 4.84, 7.078], [11.209, 6.773, 0.11], [4.529, 4.136, 0.112], [4.737, 11.951, 5.739], [10.646, 0.146, 10.584], [2.548, 9.258, 4.52], [3.739, 1.816, 6.952], [10.929, 13.234, 7.337], [6.415, 10.906, 1.704], [11.182, 13.379, 14.186], [10.911, 7.971, 5.83], [7.153, 13.538, 13.171], [13.952, 10.429, 14.083], [14.009, 2.755, 12.952], [1.617, 2.517, 10.349], [9.416, 5.582, 2.862], [6.957, 4.62, 13.466], [11.845, 11.049, 10.423], [12.84, 4.01, 2.003], [1.733, 7.048, 0.576]]}}, "run_times": ["melt and quench on a learned NEP in LAMMPS, and an anneal on PET-MAD-S 1.6, 6 runs (100 atoms): 1,025 to 1,046 s each on 4 vCPUs (AMD EPYC).", "r²SCAN+rVV10 relaxation in VASP, 6 runs (100 atoms): 595 to 2,106 s each on 16 vCPUs (AMD EPYC, Intel Xeon).", "r²SCAN response to a field in VASP, 4 runs (100 atoms): 2,416 to 3,603 s each on 16 vCPUs (AMD EPYC).", "r²SCAN+rVV10 force constants in VASP, 4 runs (100 atoms): 618 to 1,037 s each on 16 vCPUs (AMD EPYC, Intel Xeon).", "r²SCAN+rVV10 elastic constants in VASP, 6 runs (100 atoms): 942 to 1,336 s each on 16 vCPUs (AMD EPYC, Intel Xeon).", "HSE06 levels in VASP, 4 runs (100 atoms): 178 to 449 s each on 16 vCPUs (AMD EPYC, Intel Xeon).", "r²SCAN optical spectrum in VASP, 4 runs (100 atoms): 493 to 838 s each on 16 vCPUs (AMD EPYC)."]}